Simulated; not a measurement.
{"formula": "Cs8H5F3", "space_group": "R-3m", "property": "band gap", "method": {"name": "HSE06, without phonons or spin–orbit coupling, but for the values that name the coupling", "program": "dft", "known_error": "In our tests on 150 semiconductors to which it gave 1 to 4 eV, HSE06 missed the measured gap by 0.3 eV on average, and was up to about 1 eV too narrow in ionic ones."}, "structure": {"cell": {"a": 8.669, "c": 21.319}, "sites": [["Cs", "6c", 0, 0, 0.2544], ["Cs", "18h", 0.163, 0.837, 0.5869], ["H", "3a", 0, 0, 0], ["H", "3b", 0, 0, 0.5], ["H", "9d", 0.5, 0, 0.5], ["F", "9e", 0.5, 0, 0]], "relaxed_in": "r²SCAN+rVV10", "starting_structure": "a calculated one from the Alexandria database"}, "values": {"band_gap_eV": 3.58, "gap_type": "direct", "valence_top_at": "Γ", "conduction_bottom_at": "Γ", "least_direct_gap_eV": 3.58, "band_gap_with_spin_orbit_eV": 3.58}, "ground_state": {"method": "r²SCAN+rVV10", "program": "dft", "energy_above_hull_meV_per_atom": 8, "band_gap_eV": 2.87, "magnetic_order": "none"}, "notes_on_the_results": {"notes": ["Spin–orbit coupling doesn't change the gap in r²SCAN on this structure, and so is taken not to change HSE06's."]}, "run_times": {"this_property": ["HSE06 single point with band energies (16 atoms, 3×3×3 k-mesh, bands at 2 k-points): 14 s on 16 vCPUs (AMD EPYC).", "r²SCAN single point, 2 runs (16 atoms): 8 s (3×3×3 k-mesh) and 15 s (108 k-points) on 4 vCPUs (Intel Xeon).", "r²SCAN single point with band energies (16 atoms, 3×3×3 k-mesh, bands at 35 k-points): 5 s on 16 vCPUs (AMD EPYC).", "r²SCAN single point with band energies (16 atoms, 3×3×3 k-mesh, bands at 3 k-points): 9 s on 4 vCPUs (Intel Xeon).", "r²SCAN+SOC single point with band energies (16 atoms, 3×3×3 k-mesh, with a search for the band edges over many further k-points): 12 s on 16 vCPUs (Intel Xeon).", "Together these used 10 vCPU-minutes.", "Of these, the runs added for a study of the band edges with spin–orbit coupling (methods run: r²SCAN, r²SCAN+SOC) used 6.7 vCPU-minutes.", "A calculation may also rest on runs that weren't added for it."]}}